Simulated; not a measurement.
{"title": "The residual resistivity of Al3Zr (D023) with F between the sites, 5.8 for each 100 of all its sites", "composition, at.%": {"Zr": 23.6, "Al": 70.9, "F": 5.5}, "the perfect crystal": "Al3Zr (D023), I4/mmm (139)", "series": ["The residual resistivity of Al3Zr (D023) with F between the sites", "The residual resistivity of Al3Zr (D023) with defects, about 6 for each 100 of all the crystal's sites", "The residual resistivity of conductors with F between the sites, about 6 for each 100 of all the crystal's sites"], "method": "The Kubo–Greenwood formula, summed by our own script on the levels and velocities of plane-wave PAW DFT in VASP 6.6.1, in r²SCAN, PBEsol and LDA, all on structures that PBEsol relaxed at 520 eV on 2×2×2 k-points. Each method has one self-consistent run on each cell, on 8 other inequivalent k-points, at 400 eV, with a Gaussian smearing of 0.1 eV and the PBE PAW datasets F, Al and Zr_sv. The runs have no spin, and no moments were tried. A periodic cell conducts perfectly by itself, so each one's conductivity, as a mean over directions, was summed with an added scattering rate η of 0.1 to 0.5 eV (a Lorentzian's half width), and fitted to 1/(ρ + aη) + cη. The result is the cells' mean ρ, and the extrapolation is our own. The atoms are at rest, so it leaves out phonons, as well as grain boundaries, surfaces, spin–orbit coupling and localisation beyond the cell.", "structures found by": "Three supercells of different shapes each had 52 Zr and 156 Al sites. In each, 12 F atoms were put at random, but at least 2.45 Å apart, on images of one place. That place is the lowest that the learned potential PET-MAD found for a lone one, by relaxing it from 8 holes and points between neighbours. Each cell was shaken and relaxed on PET-MAD, and PBEsol then relaxed its atoms and its cell. The disorder is frozen in, and wasn't annealed. We didn't calculate whether the crystal would hold so much, or would hold it in this form, so a real film may instead have other defects, clusters or a second phase.", "our tests": "We compared about 680 of our results with about 3 defects for each 100 sites, in PBEsol, with the dilute limit by another method and program, which they needn't match exactly. In hosts with ample carriers, about 530 defects with no spin gave a median of 0.99 times that limit, with four fifths between 0.78 and 1.22 times, and all between 0.3 and 2.5. Another 70 weak scatterers, whose limit is under 5 µΩ·cm, gave 0.8 to 2.3 times, and 34 that were run with spin 0.2 to 1.9. In semimetals and other hosts with few carriers, 46 gave 0.1 to 3.3 times. That leaves out the cases that we call unresolved and ten whose guests lay in another place, and no larger amount was compared. The functionals share these errors, so their spread is no bound on them.", "lab check": "This method narrowly passed its lab check on crystals. r²SCAN (or PBEsol, for three with moments) was off by a factor of 1.32 on average, where our limit for passing is 1.35, against the measured residual resistivities of 21 crystals with 2 to 26% of vacancies or solutes. It gave 0.6 to 1.3 times the measured value, but 3.5 times for one nitride whose perfect crystal is unstable. It put in the right order all ten pairs that differ only in amount, and whose measured values differ by over 20%. None had interstitials or exchanged atoms, and none was of NiAl, TiN, Ru, Mo, Rh or Ir.", "results": {"r²SCAN": {"the residual resistivity, in µΩ·cm": 92.0, "the same from each cell alone, µΩ·cm": [82.7, 91.6, 102], "the same from η of 0.2 to 0.6 eV, µΩ·cm": 100, "the same for the perfect crystal, which should give zero, µΩ·cm": 1.9, "states at the Fermi level, per eV and atom": 0.27, "the perfect crystal's states there": 0.24}, "PBEsol": {"the residual resistivity, in µΩ·cm": 93.2, "the same from each cell alone, µΩ·cm": [84.5, 94.3, 101], "the same from η of 0.2 to 0.6 eV, µΩ·cm": 102, "the same for the perfect crystal, which should give zero, µΩ·cm": 2.5, "states at the Fermi level, per eV and atom": 0.29, "the perfect crystal's states there": 0.26}, "LDA": {"the residual resistivity, in µΩ·cm": 93.5, "the same from each cell alone, µΩ·cm": [84.8, 94.7, 101], "the same from η of 0.2 to 0.6 eV, µΩ·cm": 102, "the same for the perfect crystal, which should give zero, µΩ·cm": 2.6, "states at the Fermi level, per eV and atom": 0.29, "the perfect crystal's states there": 0.26}}, "the methods' range, as % of their mean": 2, "the resistivity over the number of defects for each 100 of all the sites, µΩ·cm": {"r²SCAN": 16, "PBEsol": 16, "LDA": 16}, "each element's rough share of the states at the Fermi level within the atoms' spheres, in r²SCAN, %": {"Zr": 73, "Al": 25, "F": 2}, "the relaxed cells, in PBEsol": {"density, g/cm³": 4.13, "the perfect crystal's density, g/cm³": 4.19, "swelling over the perfect crystal with as many sites, % by volume (unsure by 0.5 points or more)": 4.0, "a guest's mean number of host atoms within 1.25 times its distance from the second nearest": {"Al": 2.1, "Zr": 0.9}, "the largest principal strain of any cell against the perfect crystal, at equal volumes, % (unsure by up to 2 points)": 0.4, "rms move of the atoms from their sites, Å": 0.15, "shortest and typical distance from an atom of the first element to the nearest of the second, Å": {"F–F": [2.21, 2.67], "F–Zr": [2.21, 2.26], "F–Al": [1.82, 1.86], "Zr–Zr": [3.86, 4.0], "Zr–Al": [2.7, 2.83], "Al–Al": [2.5, 2.81]}}, "the first cell": {"vectors, Å": [[-8.09, -12.131, 0.0], [12.127, -8.082, 0.031], [0.03, -0.021, 17.406]], "atoms, Å": [["F", -3.22, -8.79, 3.81], ["F", 3.25, -15.42, 13.54], ["F", -5.32, -10.88, 12.64], ["F", 1.01, -1.09, 4.79], ["F", 6.77, -10.72, 12.64], ["F", 1.09, -15.14, 4.7], ["F", 0.75, -7.29, 3.9], ["F", 3.44, -19.68, 4.01], ["F", 0.51, -11.59, 13.41], ["F", -1.07, -13.24, 12.72], ["F", 5.34, -10.81, 4.83], ["F", -0.54, -16.75, 4.0], ["Al", 2.03, -16.2, 17.38], ["Al", -0.01, -14.18, 17.41], ["Al", 2.33, -16.48, 4.34], ["Al", -0.23, -13.85, 4.36], ["Al", -0.03, -16.23, 6.81], ["Al", 0.0, -16.19, 10.86], ["Al", 4.05, -18.18, 8.74], ["Al", 2.03, -16.19, 8.74], ["Al", 4.05, -18.28, 13.09], ["Al", 1.86, -16.58, 13.03], ["Al", 2.05, -18.24, 15.28], ["Al", 1.95, -18.18, 2.04], ["Al", 6.07, -16.21, 17.41], ["Al", 4.05, -14.17, 17.39], ["Al", 6.07, -16.02, 4.35], ["Al", 4.03, -14.13, 4.36], ["Al", 4.05, -16.16, 6.56], ["Al", 4.06, -16.18, 10.81], ["Al", -2.05, -12.16, 0.01], ["Al", -4.02, -10.14, 17.38], ["Al", -2.08, -11.99, 4.34], ["Al", -4.04, -10.23, 4.56], ["Al", -4.02, -12.15, 6.62], ["Al", -4.0, -12.18, 10.71], ["Al", 0.01, -14.15, 8.71], ["Al", -1.99, -12.13, 8.69], ["Al", 0.3, -14.48, 13.09], ["Al", -2.38, -11.94, 13.02], ["Al", -2.0, -14.19, 15.29], ["Al", -2.04, -14.16, 2.19], ["Al", 2.04, -12.14, 17.42], ["Al", 0.02, -10.14, 17.39], ["Al", 2.04, -12.15, 4.35], ["Al", 0.0, -10.17, 4.35], ["Al", 0.03, -12.14, 6.54], ["Al", 0.05, -12.07, 10.65], ["Al", 4.05, -14.16, 8.7], ["Al", 2.03, -12.12, 8.67], ["Al", 4.19, -13.98, 12.89], ["Al", 2.23, -12.26, 12.94], ["Al", 1.99, -14.12, 15.38], ["Al", 2.0, -14.18, 2.08], ["Al", 6.07, -12.14, 17.41], ["Al", 4.07, -10.13, 17.4], ["Al", 6.14, -12.43, 4.25], ["Al", 3.77, -10.11, 4.18], ["Al", 4.01, -12.19, 6.68], ["Al", 4.08, -12.1, 10.79], ["Al", -4.01, -6.07, 8.68], ["Al", 6.08, -12.15, 8.71], ["Al", -3.98, -6.02, 13.03], ["Al", 6.09, -12.34, 13.21], ["Al", 6.06, -14.19, 15.3], ["Al", 6.03, -14.16, 2.05], ["Al", -2.02, -4.06, 0.01], ["Al", 8.07, -10.11, 0.03], ["Al", -2.23, -4.09, 4.34], ["Al", 8.03, -10.15, 4.36], ["Al", 8.07, -12.13, 6.58], ["Al", 8.15, -12.17, 10.76], ["Al", -4.01, -10.1, 8.7], ["Al", 6.09, -16.15, 8.71], ["Al", -3.86, -9.78, 13.11], ["Al", 6.14, -16.07, 13.08], ["Al", -6.03, -10.14, 15.31], ["Al", -6.04, -10.11, 2.16], ["Al", -2.0, -8.09, 17.37], ["Al", 8.11, -14.15, 17.41], ["Al", -1.71, -7.96, 4.51], ["Al", -4.01, -6.08, 4.36], ["Al", -4.0, -8.08, 6.6], ["Al", -4.03, -8.07, 10.86], ["Al", 0.03, -10.08, 8.69], ["Al", -2.0, -8.07, 8.71], ["Al", -0.1, -9.85, 12.96], ["Al", -1.97, -7.92, 13.06], ["Al", -1.99, -10.12, 15.25], ["Al", -1.99, -10.14, 1.95], ["Al", 2.06, -8.09, 17.39], ["Al", 0.04, -6.08, 17.39], ["Al", 2.29, -8.07, 4.53], ["Al", -0.05, -5.64, 4.48], ["Al", 0.06, -8.07, 6.69], ["Al", 0.03, -8.06, 10.8], ["Al", 4.02, -10.09, 8.69], ["Al", 2.05, -8.07, 8.72], ["Al", 3.91, -10.1, 13.07], ["Al", 2.03, -8.1, 13.06], ["Al", 2.07, -10.09, 15.33], ["Al", 1.97, -10.1, 2.11], ["Al", 6.08, -8.13, 17.4], ["Al", 4.07, -6.09, 17.38], ["Al", 6.08, -7.97, 4.36], ["Al", 4.08, -6.04, 4.35], ["Al", 4.09, -8.09, 6.61], ["Al", 4.05, -8.09, 10.89], ["Al", 8.13, -10.12, 8.75], ["Al", 6.07, -8.05, 8.74], ["Al", 8.44, -10.04, 13.2], ["Al", 5.98, -8.04, 13.08], ["Al", 6.08, -10.13, 15.32], ["Al", 6.04, -10.12, 2.1], ["Al", 10.12, -8.13, 17.4], ["Al", 8.09, -6.12, 17.37], ["Al", 9.93, -8.35, 4.49], ["Al", 8.24, -6.31, 4.49], ["Al", 8.09, -8.1, 6.68], ["Al", 8.09, -8.12, 10.96], ["Al", 0.02, -2.02, 8.75], ["Al", 10.1, -8.1, 8.78], ["Al", -0.1, -2.13, 13.07], ["Al", 10.16, -8.03, 13.08], ["Al", 10.15, -10.15, 15.37], ["Al", 10.1, -10.11, 2.18], ["Al", 0.03, -6.06, 8.73], ["Al", -1.99, -4.06, 8.71], ["Al", 0.07, -6.06, 13.05], ["Al", -2.01, -4.11, 13.05], ["Al", -1.98, -6.07, 15.26], ["Al", -2.01, -6.09, 2.22], ["Al", 2.07, -4.08, 17.38], ["Al", 0.05, -2.07, 17.38], ["Al", 2.15, -4.07, 4.37], ["Al", -0.2, -2.45, 4.39], ["Al", 0.05, -4.02, 6.71], ["Al", 0.01, -4.06, 10.89], ["Al", 4.06, -6.06, 8.75], ["Al", 2.05, -4.05, 8.74], ["Al", 4.04, -6.06, 13.06], ["Al", 2.04, -4.04, 13.07], ["Al", 2.06, -6.09, 15.23], ["Al", 2.07, -6.02, 2.01], ["Al", 6.07, -4.08, 17.37], ["Al", -4.02, -14.19, 17.4], ["Al", 5.84, -3.93, 4.46], ["Al", -4.03, -14.07, 4.36], ["Al", 4.06, -4.04, 6.64], ["Al", 4.07, -4.04, 10.93], ["Al", 8.09, -6.09, 8.77], ["Al", 6.06, -4.06, 8.76], ["Al", 7.99, -6.19, 13.05], ["Al", 6.07, -4.12, 13.07], ["Al", 6.07, -6.1, 15.24], ["Al", 6.02, -6.11, 2.05], ["Al", -6.02, -12.17, 17.39], ["Al", 4.07, -18.24, 17.41], ["Al", -5.81, -11.98, 4.28], ["Al", 4.37, -18.08, 4.44], ["Al", 4.01, -20.19, 6.84], ["Al", -8.05, -12.14, 10.9], ["Al", -4.02, -14.18, 8.72], ["Al", -6.05, -12.14, 8.72], ["Al", -4.07, -14.17, 13.06], ["Al", -6.21, -12.46, 13.13], ["Al", 2.06, -2.08, 15.3], ["Al", 2.03, -2.04, 2.09], ["Zr", -0.05, -16.19, 1.9], ["Zr", 0.01, -16.23, 15.32], ["Zr", 2.02, -18.22, 10.8], ["Zr", 2.02, -18.2, 6.72], ["Zr", 4.03, -16.2, 2.06], ["Zr", 4.1, -16.26, 15.44], ["Zr", -4.04, -12.13, 2.06], ["Zr", -4.0, -12.19, 15.37], ["Zr", -2.01, -14.17, 10.74], ["Zr", -2.0, -14.15, 6.66], ["Zr", -0.01, -12.16, 2.07], ["Zr", 0.01, -12.14, 15.49], ["Zr", 2.03, -14.13, 10.72], ["Zr", 2.02, -14.18, 6.67], ["Zr", 3.99, -12.16, 2.01], ["Zr", 4.06, -12.13, 15.31], ["Zr", 6.09, -14.13, 10.77], ["Zr", 6.09, -14.15, 6.66], ["Zr", 8.06, -12.14, 2.09], ["Zr", 8.14, -12.17, 15.4], ["Zr", -6.06, -10.07, 10.68], ["Zr", -6.02, -10.1, 6.64], ["Zr", -4.1, -8.03, 1.92], ["Zr", -4.01, -8.08, 15.35], ["Zr", -2.02, -10.08, 10.77], ["Zr", -1.97, -10.12, 6.7], ["Zr", -0.03, -8.11, 1.94], ["Zr", 0.03, -8.09, 15.34], ["Zr", 2.05, -10.07, 10.72], ["Zr", 2.05, -10.09, 6.63], ["Zr", 4.03, -8.1, 2.07], ["Zr", 4.07, -8.1, 15.33], ["Zr", 6.04, -10.08, 10.65], ["Zr", 6.12, -10.08, 6.79], ["Zr", 8.08, -8.1, 2.09], ["Zr", 8.11, -8.13, 15.34], ["Zr", 10.13, -10.12, 10.81], ["Zr", 10.1, -10.14, 6.7], ["Zr", -1.99, -6.07, 10.75], ["Zr", -1.98, -6.05, 6.63], ["Zr", 0.0, -4.04, 2.06], ["Zr", 0.03, -4.08, 15.34], ["Zr", 2.04, -6.05, 10.78], ["Zr", 2.09, -6.04, 6.71], ["Zr", 4.08, -4.04, 2.06], ["Zr", 4.07, -4.08, 15.34], ["Zr", 6.06, -6.09, 10.79], ["Zr", 6.06, -6.09, 6.72], ["Zr", 0.01, -0.01, 1.91], ["Zr", 0.04, -0.05, 15.32], ["Zr", 2.02, -2.05, 10.76], ["Zr", 2.07, -2.05, 6.71]]}, "run_times": ["relaxations with the learned potential PET-MAD, and not DFT, 5 runs (57 to 220 atoms): 41 to 110 s each on 4 vCPUs (AMD EPYC).", "PBEsol relaxation, in VASP, 6 runs (208 to 220 atoms): 819 to 6,629 s each on 32 vCPUs (AMD EPYC, Intel Xeon).", "r²SCAN single point with optical matrix elements, in VASP, 6 runs (208 to 220 atoms): 1,488 to 4,598 s each on 32 vCPUs (AMD EPYC, Intel Xeon).", "PBEsol single point with optical matrix elements, in VASP, 6 runs (208 to 220 atoms): 1,039 to 4,056 s each on 32 vCPUs (AMD EPYC, Intel Xeon).", "LDA single point with optical matrix elements, in VASP, 6 runs (208 to 220 atoms): 736 to 4,746 s each on 32 vCPUs (AMD EPYC)."]}